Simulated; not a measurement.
{"material": "amorphous SiO₂/largely crystalline HfO₂ with an oxide layer of 50% C and 50% Y", "family": "dipole layers between amorphous silica and largely crystalline hafnia", "design": {"dopant": "Y", "codopant": "C", "share": 50}, "added_cations_1e14_per_cm2": {"C": 3.63, "Y": 3.63}, "method": "Learned potentials made this structure. NEP89 quenched the two films, and PET-MAD relaxed them, and then, with every mass set to 25 u, melted the middle of the stack at 5000 K, held it at 3200 K for 4.5 ps, cooled it to 1400 K in 9 ps and then to 100 K, and relaxed it. r²SCAN at 500 eV (PAW, Γ point, dipole correction) then relaxed it for up to 12 steps, towards 0.12 eV/Å. Atoms tagged 0 stayed where the potentials put them, and those tagged 2 moved as one body. The undoped stacks' and crystalline oxides' values were calculated beforehand in the DFT code, with the same PAW files. A threshold shift is the vacuum step of a blank, which is the same stack with a layer of HfO₂, less this stack's. In trials with C alone, no chain of bonds joined the silica to the hafnia in 12 of 16 cells. The shift of such a cell is that of two separate faces with the oxide between them, and not of a bonded gate stack. About half of the carbon was free CO₂.", "check_against_measurements": "This method missed its check: for six elements, differences between mean shifts were 0.32 V off, where 0.25 was allowed and predicting no change gives 0.44. That supports a large change's direction, and not its size. The other quantities are unchecked. No measured shift was compared for C. Measured with Y alone, in other stacks: −0.14 V for 0.1 nm of its oxide, and −0.22 V for 0.7 nm (Zheng et al., IEEE Transactions on Electron Devices, 2022).", "limits": "There is no silicon channel, gate metal or fixed charge, and the layer was put at the interface by hand. The potentials have no explicit long-range electrostatics. PET-MAD's energies favour large dipoles more than r²SCAN's do, so it probably exaggerates differences between layers. The slab's free faces can set its gap. The melt's height is fixed by an assumed volume for each oxide, which the added thickness mostly repeats.", "note": "This is one small glass. Its step scatters from glass to glass by 0.6 to 1.2 V, depending on the layer, so only the mean of many is a prediction. A state's shares are as the DFT code divides it among the atoms, and another division would give other shares.", "zero_of_the_shifts": "The blank only adds HfO₂ to HfO₂, which should shift nothing, yet its vacuum step lies 0.26 ± 0.05 V from that of the stack with no layer, for an unknown cause. So the zero of these shifts is unsure by about that much, and those from the blank were mostly more negative than the measured ones.", "threshold_shift_of_all_cells_V": {"mean": -0.481, "standard_error": 0.088, "cells": 124, "mean_from_the_stack_with_no_layer": -0.215}, "r2SCAN": {"vacuum_step_hafnia_less_silica_eV": -0.168, "slab_gap_eV": 4.159, "highest_filled_state_shares": {"Si": 0.01, "O": 0.95, "Hf": 0.05, "Y": 0.0, "C": 0.0}, "lowest_empty_state_shares": {"Si": 0.21, "O": 0.68, "Hf": 0.0, "Y": 0.09, "C": 0.02}, "threshold_shift_V": -1.698, "largest_force_left_eV_per_angstrom": 0.11, "dopants": {"C": {"effective_coordination_number": 2.37, "oxygen_bond_angstrom": 1.214, "share_of_its_oxygens_on_Si": 0.0, "share_of_its_oxygens_on_Hf": 0.22}, "Y": {"effective_coordination_number": 4.69, "oxygen_bond_angstrom": 2.229, "share_of_its_oxygens_on_Si": 0.47, "share_of_its_oxygens_on_Hf": 0.37}}, "Si_O_Si_bridges": 42, "oxygens_on_one_Si": 12, "O_O_bonds": 0}, "structure_from_the_learned_potentials": {"cell_angstrom": [10.5, 10.5, 30.0], "elements": "Si O O O O Si O Si O O O O O O O O Si O O O O Si Si O Si Si Si Si O O O O O O O O O Si O O O Si Si O O O Si O Si Si Si Si O O Si O O O O O O O Si Si O O Si Si O Si O O O O O O O Hf O O O O O O Hf Hf Hf Hf Hf Hf Hf O O Hf Hf Hf Hf Hf Hf Hf Hf Hf Hf O O O O O Hf O O O Hf O O Hf O O O O O O O O O O O O O Hf O O Hf O O O O O Hf O O O O O O Y O C O O O C O Y O O C O O O O Y Y C O O", "tags": "0000011001100101111111111000100010000001101111100111010010010100111111102211121211121211122221211111122122122111212211122212221222112222111221121111111111111111111111", "positions_angstrom": [[9.438, 1.567, 7.414], [3.667, 6.087, 7.574], [10.252, 8.343, 5.794], [7.912, 2.169, 7.567], [0.241, 3.894, 8.695], [10.12, 9.547, 11.945], [3.589, 10.327, 11.826], [0.986, 3.529, 7.322], [6.335, 0.138, 7.329], [7.896, 4.947, 13.063], [6.348, 4.524, 10.471], [3.45, 8.221, 9.097], [4.907, 9.695, 5.437], [2.996, 4.517, 10.785], [9.073, 8.654, 8.293], [3.249, 6.883, 11.844], [2.178, 5.8, 11.369], [7.274, 2.6, 11.748], [1.243, 6.175, 10.087], [5.892, 6.717, 12.073], [2.023, 2.054, 10.133], [6.368, 6.118, 10.629], [0.464, 3.915, 12.365], [0.842, 9.044, 12.829], [0.015, 5.172, 9.658], [6.342, 1.71, 7.684], [2.511, 9.424, 8.507], [1.383, 8.343, 5.997], [8.694, 9.553, 12.764], [2.467, 2.821, 7.444], [5.47, 8.047, 7.377], [5.261, 2.635, 6.868], [8.926, 1.434, 17.551], [9.355, 0.16, 6.633], [1.267, 4.969, 6.648], [10.402, 2.577, 6.558], [9.43, 6.233, 9.034], [3.481, 10.419, 5.848], [10.253, 1.352, 8.808], [1.683, 10.139, 9.636], [5.383, 6.548, 9.488], [2.72, 5.62, 6.327], [8.352, 8.053, 15.822], [10.139, 4.319, 10.991], [6.074, 2.06, 9.3], [6.2, 3.115, 16.747], [4.473, 6.948, 12.919], [7.583, 8.795, 6.048], [6.082, 9.27, 6.513], [6.058, 2.922, 10.697], [2.904, 2.949, 11.177], [9.012, 7.678, 9.598], [2.229, 6.995, 5.563], [10.435, 0.515, 11.264], [9.071, 9.065, 6.704], [2.196, 9.582, 5.278], [5.716, 0.515, 20.696], [1.453, 8.596, 7.603], [3.56, 4.339, 5.66], [7.696, 7.111, 10.505], [3.37, 10.364, 7.489], [9.847, 8.391, 10.768], [4.518, 7.212, 8.386], [3.714, 2.834, 6.347], [4.476, 8.369, 13.668], [1.193, 5.388, 12.638], [8.187, 0.019, 17.645], [8.113, 3.341, 13.048], [4.496, 5.915, 14.146], [0.817, 0.958, 9.974], [9.786, 3.191, 13.169], [3.457, 1.497, 5.418], [0.314, 9.791, 22.695], [3.818, 2.017, 22.903], [0.57, 8.642, 19.033], [6.729, 0.188, 18.353], [5.737, 5.738, 20.295], [7.317, 0.545, 24.284], [5.503, 3.365, 21.074], [7.313, 9.791, 22.697], [3.593, 6.11, 19.047], [5.51, 8.536, 21.045], [2.088, 3.396, 20.972], [5.565, 6.952, 24.715], [7.322, 4.546, 20.646], [3.816, 0.543, 24.283], [9.305, 2.184, 19.411], [7.297, 9.718, 20.417], [4.456, 7.385, 15.566], [2.065, 8.382, 23.18], [9.066, 3.135, 23.199], [9.064, 4.509, 24.669], [2.066, 1.695, 24.719], [2.097, 7.367, 19.558], [5.566, 8.382, 23.179], [5.338, 7.294, 19.035], [9.258, 7.476, 19.035], [0.082, 9.892, 20.54], [3.83, 4.735, 20.542], [2.099, 2.399, 19.121], [3.99, 9.919, 20.621], [7.314, 5.801, 24.294], [3.815, 5.802, 24.293], [7.22, 7.949, 19.306], [9.064, 6.951, 24.715], [5.564, 9.756, 24.646], [8.229, 9.742, 16.147], [2.063, 4.509, 24.668], [5.566, 3.134, 23.2], [3.776, 8.636, 19.077], [8.945, 9.611, 18.749], [8.139, 4.328, 16.362], [0.315, 5.801, 24.292], [4.242, 9.458, 16.205], [3.813, 4.542, 22.714], [0.316, 0.545, 24.283], [3.431, 0.93, 19.443], [7.474, 3.174, 19.208], [2.051, 8.892, 21.06], [0.314, 4.543, 22.713], [5.565, 4.51, 24.668], [7.316, 4.544, 22.713], [8.861, 5.828, 20.28], [0.316, 2.02, 22.904], [9.068, 9.754, 24.648], [2.064, 6.951, 24.713], [0.648, 1.097, 19.743], [3.815, 7.265, 22.898], [0.314, 7.265, 22.896], [9.066, 8.38, 23.18], [8.708, 7.26, 17.147], [9.186, 3.44, 21.118], [2.067, 3.134, 23.199], [9.066, 1.694, 24.721], [7.315, 7.264, 22.897], [7.317, 2.019, 22.905], [0.308, 3.531, 19.007], [7.666, 2.314, 14.21], [0.293, 4.863, 20.552], [5.568, 1.694, 24.722], [2.066, 9.756, 24.648], [2.048, 5.974, 21.031], [9.093, 8.533, 21.047], [3.81, 9.79, 22.695], [8.8, 0.676, 20.69], [5.516, 2.041, 19.159], [3.8, 3.486, 18.947], [4.484, 0.084, 15.768], [1.796, 1.78, 17.099], [2.55, 7.31, 15.833], [9.576, 7.76, 14.774], [7.183, 3.711, 16.542], [3.62, 1.114, 16.089], [8.11, 7.081, 13.088], [1.668, 10.479, 15.801], [5.524, 6.919, 17.145], [2.28, 0.904, 16.355], [1.804, 2.936, 12.414], [0.475, 6.219, 19.03], [7.06, 7.824, 14.852], [5.467, 0.468, 15.111], [7.41, 0.264, 14.116], [1.163, 8.506, 14.848], [4.706, 10.341, 12.082], [5.863, 10.412, 12.263], [4.516, 2.582, 11.3]]}, "structure_after_r2SCAN": {"cell_angstrom": [10.5, 10.5, 30.0], "elements": "Si O O O O Si O Si O O O O O O O O Si O O O O Si Si O Si Si Si Si O O O O O O O O O Si O O O Si Si O O O Si O Si Si Si Si O O Si O O O O O O O Si Si O O Si Si O Si O O O O O O O Hf O O O O O O Hf Hf Hf Hf Hf Hf Hf O O Hf Hf Hf Hf Hf Hf Hf Hf Hf Hf O O O O O Hf O O O Hf O O Hf O O O O O O O O O O O O O Hf O O Hf O O O O O Hf O O O O O O Y O C O O O C O Y O O C O O O O Y Y C O O", "tags": "0000011001100101111111111000100010000001101111100111010010010100111111102211121211121211122221211111122122122111212211122212221222112222111221121111111111111111111111", "positions_angstrom": [[9.438, 1.567, 7.414], [3.667, 6.087, 7.574], [10.252, 8.343, 5.794], [7.912, 2.169, 7.567], [0.241, 3.894, 8.695], [9.953, 9.55, 11.979], [3.3, 10.56, 12.288], [0.986, 3.529, 7.322], [6.335, 0.138, 7.329], [7.814, 4.913, 13.085], [6.307, 4.485, 10.475], [3.45, 8.221, 9.097], [4.907, 9.695, 5.437], [2.943, 4.49, 10.812], [9.073, 8.654, 8.293], [3.191, 6.889, 11.811], [2.129, 5.781, 11.388], [7.213, 2.564, 11.77], [1.209, 6.158, 10.099], [5.829, 6.68, 12.058], [1.971, 2.034, 10.152], [6.33, 6.08, 10.626], [0.403, 3.885, 12.372], [0.607, 9.008, 12.928], [-0.01, 5.159, 9.666], [6.342, 1.71, 7.684], [2.511, 9.424, 8.507], [1.383, 8.343, 5.997], [8.505, 9.595, 12.76], [2.467, 2.821, 7.444], [5.47, 8.047, 7.377], [5.261, 2.635, 6.868], [8.466, 1.34, 17.653], [9.355, 0.16, 6.633], [1.267, 4.969, 6.648], [10.402, 2.577, 6.558], [9.43, 6.233, 9.034], [3.481, 10.419, 5.848], [10.253, 1.352, 8.808], [1.681, 10.126, 9.646], [5.353, 6.5, 9.475], [2.72, 5.62, 6.327], [8.021, 7.991, 15.94], [10.095, 4.293, 10.985], [6.054, 2.038, 9.298], [5.642, 2.898, 16.876], [4.404, 6.959, 12.896], [7.583, 8.795, 6.048], [6.082, 9.27, 6.513], [6.01, 2.886, 10.706], [2.848, 2.923, 11.2], [8.968, 7.666, 9.599], [2.229, 6.995, 5.563], [10.368, 0.482, 11.265], [9.071, 9.065, 6.704], [2.196, 9.582, 5.278], [5.273, 0.396, 20.8], [1.453, 8.596, 7.603], [3.56, 4.339, 5.66], [7.648, 7.07, 10.472], [3.37, 10.364, 7.489], [9.74, 8.411, 10.785], [4.518, 7.212, 8.386], [3.714, 2.834, 6.347], [4.448, 8.385, 13.617], [1.137, 5.355, 12.643], [7.722, -0.072, 17.754], [8.038, 3.31, 13.076], [4.372, 5.916, 14.112], [0.78, 0.923, 9.996], [9.709, 3.172, 13.166], [3.457, 1.497, 5.418], [-0.14, 9.689, 22.82], [3.364, 1.916, 23.028], [0.118, 8.543, 19.171], [6.252, 0.09, 18.418], [5.298, 5.631, 20.377], [6.863, 0.443, 24.409], [5.05, 3.265, 21.194], [6.859, 9.689, 22.822], [3.147, 6.019, 19.179], [5.056, 8.417, 21.159], [1.628, 3.291, 21.096], [5.111, 6.85, 24.84], [6.863, 4.437, 20.768], [3.362, 0.442, 24.408], [8.841, 2.085, 19.522], [6.843, 9.605, 20.542], [4.31, 7.37, 15.551], [1.611, 8.28, 23.305], [8.612, 3.034, 23.324], [8.61, 4.408, 24.794], [1.613, 1.593, 24.844], [1.643, 7.26, 19.708], [5.112, 8.28, 23.304], [4.88, 7.201, 19.134], [8.81, 7.377, 19.17], [-0.36, 9.8, 20.67], [3.393, 4.633, 20.666], [1.646, 2.304, 19.262], [3.538, 9.803, 20.753], [6.861, 5.7, 24.419], [3.361, 5.7, 24.418], [6.768, 7.837, 19.416], [8.611, 6.849, 24.84], [5.11, 9.654, 24.771], [7.801, 9.663, 16.236], [1.609, 4.408, 24.793], [5.112, 3.032, 23.325], [3.323, 8.549, 19.186], [8.48, 9.501, 18.835], [7.35, 4.405, 16.422], [-0.139, 5.699, 24.418], [4.187, 9.432, 16.242], [3.359, 4.44, 22.839], [-0.138, 0.443, 24.408], [2.958, 0.849, 19.647], [7.005, 3.075, 19.313], [1.605, 8.79, 21.19], [-0.14, 4.441, 22.838], [5.111, 4.408, 24.793], [6.862, 4.442, 22.838], [8.401, 5.718, 20.396], [-0.138, 1.918, 23.029], [8.614, 9.652, 24.772], [1.61, 6.849, 24.838], [0.179, 0.988, 19.82], [3.362, 7.164, 23.023], [-0.14, 7.163, 23.021], [8.612, 8.279, 23.305], [8.336, 7.173, 17.248], [8.731, 3.329, 21.228], [1.613, 3.032, 23.324], [8.612, 1.592, 24.846], [6.861, 7.163, 23.022], [6.863, 1.918, 23.03], [-0.147, 3.43, 19.123], [7.568, 2.3, 14.245], [-0.166, 4.755, 20.677], [5.114, 1.592, 24.847], [1.612, 9.655, 24.773], [1.596, 5.865, 21.161], [8.648, 8.438, 21.155], [3.357, 9.688, 22.82], [8.342, 0.567, 20.785], [5.047, 1.924, 19.283], [3.346, 3.394, 19.074], [4.333, 0.091, 15.848], [1.553, 1.693, 17.204], [2.387, 7.35, 15.706], [9.28, 7.791, 14.901], [6.513, 3.646, 16.651], [3.494, 1.064, 16.383], [7.94, 7.04, 13.193], [1.596, 10.478, 15.791], [5.118, 6.824, 17.235], [2.133, 0.869, 16.473], [1.74, 2.905, 12.429], [0.029, 6.114, 19.163], [6.779, 7.658, 14.936], [5.198, 0.546, 15.076], [7.211, 0.271, 14.157], [0.892, 8.537, 14.963], [4.444, 10.464, 12.355], [5.619, 10.488, 12.316], [4.464, 2.555, 11.292]]}, "run_times": ["melt and quench of 2 cells with the learned potential PET-MAD, 64 runs (166 atoms): 2,106 to 6,745 s each on 4 vCPUs (AMD EPYC, Intel Xeon).", "r²SCAN relaxation, 125 runs (166 atoms): 161 to 999 s each on 16 vCPUs (AMD EPYC, Intel Xeon).", "HSE06 single point, 4 runs (166 atoms): 435 to 1,223 s each on 16 vCPUs (AMD EPYC, Intel Xeon)."]}